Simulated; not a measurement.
{"property": "segregation of a dopant, solute or vacancy to a planar fault", "host": "Ru", "host_structure": "hcp", "fault": "I2 stacking fault on (0 0 0 1)", "guest": "Ge on a site of Ru", "series": ["Guests on sites of Ru at the I2 stacking fault on (0 0 0 1) in hcp Ru"], "definition": "A segregation energy is that of the cell with the guest at a site, less that with it at the reference, 11.8 Å from the fault's middle. A negative one means that the fault binds the guest.", "method": "r²SCAN, with plane waves and PAW, in a fixed periodic cell of 144 sites, in which the faults lie 26 Å apart and the guest 9.4 Å from its images. The learned potential PET-MAD, which knows no charge, relaxed 15 starts, with the guest or its neighbours pushed off each site. r²SCAN relaxed every atom, from each ideal site, keeping each start's symmetry. The plane waves faded out smoothly about a cutoff of 450 eV, with Gaussian smearing of 0.2 eV, and energies are taken to zero width. It was relaxed on 4×4×1 k-points, and its energy is on 7×7×2. The DFT code's search for lower electronic states ran on each final structure, on the coarser mesh, and included magnetic ones. PBEsol and RPBE repeated the main sites as single points on r²SCAN's structures, at 360 and 360 eV. The structures were scaled by 0.996 for PBEsol and 1.011 for RPBE, which brings the pure host to that functional's own volume. There is no spin–orbit coupling, and no vibration or temperature. Neighbours are listed out to 3.22 Å, or to 1.22 times the nearest one's distance if that is more.", "known_errors": "No segregation energy has been checked directly. The changes that they imply in an intrinsic fault's energy missed their check against four measured alloys of Cu and Ag, with 5 to 10% of solute: all fell, as measured, but the median error was 75% (8 mJ/m²), and the three of Cu fell too far. Wider or longer cells, or denser k-meshes, moved the energies of ten substitutional solutes in nonmagnetic elemental metals by 0.005 eV (5%) on average, and at most by 0.02. Larger cells weren't tried in compounds. A search with three times the starts and no symmetry changed one of 13 cases drawn at random, none of them an interstitial, by over 0.01 eV. That was Ni in TiN, by 0.06, which can leave its site in several directions. A metal's expansion is an estimate, corrected by the finer mesh's stress and a guessed stiffness, and can differ by 0.05 Å from its relaxed structure's.", "doubts": ["Some of these results are doubtful; see the notes after them."], "segregation_energy_on_the_site_nearest_the_fault's_middle_eV": {"r2SCAN": -0.519, "PBEsol": -0.504, "RPBE": -0.483}, "sites": [{"height_ang": -1.11, "segregation_energy_eV": {"r2SCAN": -0.519, "PBEsol": -0.504, "RPBE": -0.483}, "r2SCAN": {"without_the_guest": {"stacking": "cubic", "neighbours_ang": "3 Ru at 2.643, 6 Ru at 2.704, 3 Ru at 2.720", "bader_charge_e": -0.01}, "neighbours_ang": "5 Ru at 2.703, 1 Ru at 2.713, 2 Ru at 2.759, 2 Ru at 2.766, 2 Ru at 2.771", "move_off_the_site_ang": 0.07, "bader_charge_e": 0.13, "segregation_on_the_coarser_mesh_eV": -0.466}}, {"height_ang": -3.25, "segregation_energy_eV": {"r2SCAN": -0.165, "PBEsol": -0.16, "RPBE": -0.151}, "r2SCAN": {"without_the_guest": {"stacking": "hexagonal", "neighbours_ang": "3 Ru at 2.627, 3 Ru at 2.643, 6 Ru at 2.704", "bader_charge_e": 0.01}, "neighbours_ang": "1 Ru at 2.670, 2 Ru at 2.676, 3 Ru at 2.694, 4 Ru at 2.716, 2 Ru at 2.721", "move_off_the_site_ang": 0.05, "bader_charge_e": 0.17, "segregation_on_the_coarser_mesh_eV": -0.168}}, {"height_ang": -5.36, "segregation_energy_eV": {"r2SCAN": 0.057}, "r2SCAN": {"without_the_guest": {"stacking": "hexagonal", "neighbours_ang": "3 Ru at 2.627, 3 Ru at 2.648, 6 Ru at 2.704", "bader_charge_e": 0.0}, "neighbours_ang": "6 Ru at 2.659, 2 Ru at 2.720, 4 Ru at 2.728", "move_off_the_site_ang": 0.02, "bader_charge_e": 0.19, "segregation_on_the_coarser_mesh_eV": 0.051}}, {"height_ang": -9.63, "segregation_energy_eV": {"r2SCAN": -0.027}, "r2SCAN": {"without_the_guest": {"stacking": "hexagonal", "neighbours_ang": "6 Ru at 2.643, 6 Ru at 2.704", "bader_charge_e": 0.0}, "neighbours_ang": "6 Ru at 2.667, 4 Ru at 2.724, 2 Ru at 2.728", "move_off_the_site_ang": 0.01, "bader_charge_e": 0.18, "segregation_on_the_coarser_mesh_eV": -0.026}}, {"height_ang": -11.76, "role": "the reference", "stands_at_eV": 0.0, "r2SCAN": {"without_the_guest": {"stacking": "hexagonal", "neighbours_ang": "6 Ru at 2.641, 6 Ru at 2.704", "bader_charge_e": 0.0}, "neighbours_ang": "3 Ru at 2.661, 3 Ru at 2.669, 4 Ru at 2.723, 2 Ru at 2.729", "move_off_the_site_ang": 0.01, "bader_charge_e": 0.18}}], "change_in_the_fault's_energy_for_each_percent_of_those_sites_mJ_per_m2": {"about": "It's an estimate for dilute guests spread at random, with no segregation. One part sums the energies on the 6 atomic planes of Ru nearest the fault, and is uncertain by about 4.1, from the reference alone. The other is from the fault's own stress, as each per cent changes the lattice by +0.024%, taken as alike along all axes.", "r2SCAN": -30.9, "its_parts": {"from_the_sites": -31.7}}, "relaxation_volume_at_the_reference_from_the_cell's_pressure_r2SCAN_ang3": 1.0, "clean_fault_r2SCAN": {"energy_mJ_per_m2": 661, "expansion_along_the_normal_ang": 0.08, "volume_for_each_site_ang3": 13.54}, "perfect_crystal_r2SCAN": {"space_group": "P6_3/mmc (194)", "unstrained_cell_to_which_the_indices_refer": {"a_ang": 2.704, "b_ang": 2.704, "c_ang": 4.263, "alpha": 90.0, "beta": 90.0, "gamma": 120.0}, "bulk_modulus_at_fixed_shape_and_sites_GPa": 338}, "structures_r2SCAN": {"about": "The atoms are those nearest the guest, in Å from it, with z along the fault's normal.", "cell_ang": [[8.113, -4.684, 0.0], [0.0, 9.368, 0.0], [-1.352, -0.781, 25.654]], "at_a_height_of_-1.11_ang": ["Ge 0.000 0.000 0.000", "Ru -1.345 -0.776 -2.211", "Ru 0.009 -1.596 2.181", "Ru -1.377 0.806 2.181", "Ru 0.003 1.558 -2.210", "Ru 1.351 -0.777 -2.210", "Ru 1.396 0.806 2.182", "Ru 1.367 2.395 -0.058", "Ru 2.758 -0.014 -0.058", "Ru 1.387 -2.392 -0.060", "Ru -1.378 2.397 -0.060", "Ru -1.396 -2.393 -0.059", "Ru -2.770 -0.013 -0.059", "Ru -2.686 -1.551 2.155", "Ru 2.707 -1.552 2.153", "Ru 0.009 3.120 2.153", "Ru 0.004 -3.113 -2.196", "Ru -2.694 1.560 -2.196", "Ru 2.702 1.560 -2.198", "Ru 0.002 0.001 -4.312", "Ru -1.349 -0.779 4.295", "Ru 0.002 1.562 4.295", "Ru 1.354 -0.779 4.295", "Ru -1.322 -3.884 2.165", "Ru -4.025 0.797 2.165", "Ru 1.345 -3.887 2.163", "Ru -2.694 3.108 2.163", "Ru -0.005 4.678 -0.072", "Ru 4.049 -2.343 -0.072", "Ru 4.052 2.340 -0.072"], "at_the_reference": ["Ge 0.000 0.000 0.000", "Ru 1.357 0.784 2.150", "Ru 0.003 -1.564 2.153", "Ru -1.353 0.784 2.153", "Ru 1.352 0.781 -2.163", "Ru 0.000 -1.563 -2.165", "Ru -1.354 0.781 -2.165", "Ru -1.369 -2.351 -0.007", "Ru -2.721 -0.010 -0.007", "Ru 1.377 -2.352 -0.007", "Ru -1.349 2.368 -0.007", "Ru 1.355 2.369 -0.007", "Ru 2.728 -0.011 -0.007", "Ru -2.706 -1.562 2.125", "Ru 2.709 -1.563 2.125", "Ru 0.001 3.127 2.125", "Ru 2.704 -1.564 -2.139", "Ru -0.002 3.124 -2.139", "Ru -2.708 -1.564 -2.139", "Ru 0.003 0.002 4.243", "Ru -0.001 -0.001 -4.254", "Ru -1.349 -3.903 2.127", "Ru -4.055 0.783 2.127", "Ru 1.353 -3.904 2.127", "Ru -2.704 3.124 2.127", "Ru 2.704 3.122 -2.140", "Ru 4.056 0.781 -2.140", "Ru 1.351 -3.906 -2.140", "Ru -2.707 3.123 -2.140", "Ru 0.003 -4.679 -0.007"]}, "notes_on_the_results": {"doubts": ["The two farthest sites differ by 0.027 eV, or 5% of the largest energy near the fault, so the reference is that uncertain."]}, "run_times": ["r²SCAN relaxation of the perfect crystal, in the DFT code (2 atoms): 19 s on 8 vCPUs (AMD EPYC).", "r²SCAN relaxation of a fault, with single points of it and of the perfect crystal, in the DFT code (12 atoms): 246 s on 16 vCPUs (AMD EPYC).", "a search of a guest's sites and forms on the learned potential PET-MAD (144 atoms): 41 s on 16 vCPUs (Intel Xeon).", "r²SCAN runs of the wide cell without a guest, in the DFT code, 2 runs (144 atoms): 161 to 395 s each on 16 vCPUs (AMD EPYC).", "r²SCAN relaxation and single point of a guest at one site, in the DFT code, 5 runs (144 atoms): 1,950 to 2,444 s each on 16 vCPUs (AMD EPYC).", "PBEsol search for the perfect crystal's volume, in the DFT code (2 atoms): 7 s on 8 vCPUs (AMD EPYC).", "PBEsol single points on r²SCAN's structures, in the DFT code, 3 runs (144 atoms): 646 to 765 s each on 16 vCPUs (AMD EPYC).", "RPBE search for the perfect crystal's volume, in the DFT code (2 atoms): 9 s on 8 vCPUs (AMD EPYC).", "RPBE single points on r²SCAN's structures, in the DFT code, 3 runs (144 atoms): 787 to 839 s each on 16 vCPUs (AMD EPYC)."]}